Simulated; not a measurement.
{"formula": "Ca3SeS2", "space_group": "Immm", "property": "electric field gradients and quadrupole couplings", "method": {"name": "r²SCAN", "program": "dft", "known_error": "In our tests on 74 crystals, 83 quadrupole couplings of various elements lay typically 10% from the measured ones, and within 25% four times in five, though small ones can be far off."}, "notes": ["The gradients are for atoms at rest. Vzz is the tensor's principal value of largest size. A coupling is the size of eQVzz/h, for the isotope's tabulated quadrupole moment Q (Stone, IAEA, INDC(NDS)-0833, 2021). A site's number counts its element's sites in the structure's order.", "The remaining notes are on the crystal's structure and ground state.", "The gap in r²SCAN is typically 20 to 30% too narrow, by our tests."], "structure": {"cell": {"a": 4.08, "b": 5.783, "c": 12.256}, "sites": [["Ca", "2a", 0, 0, 0], ["Ca", "4i", 0, 0, 0.3273], ["Se", "2d", 0.5, 0, 0.5], ["S", "4j", 0.5, 0, 0.1661]], "relaxed_in": "r²SCAN", "starting_structure": "a calculated one from the Alexandria database"}, "values": {"sites": {"Ca1": {"Vzz_1e21_V_per_m2": -0.55, "asymmetry": 0.15, "isotope": "43Ca", "quadrupole_coupling_size_MHz": 0.545, "highest_NQR_line_MHz": 0.116}, "Ca2": {"Vzz_1e21_V_per_m2": 0.37, "asymmetry": 0.03, "isotope": "43Ca", "quadrupole_coupling_size_MHz": 0.366, "highest_NQR_line_MHz": 0.078}, "Se": {"Vzz_1e21_V_per_m2": 1.24, "asymmetry": 0.07}, "S": {"Vzz_1e21_V_per_m2": -0.28, "asymmetry": 0.52, "Vzz_axis": "along c", "isotope": "33S", "quadrupole_coupling_size_MHz": 0.469, "highest_NQR_line_MHz": 0.245}}}, "ground_state": {"method": "r²SCAN", "program": "dft", "energy_above_hull_meV_per_atom": 9, "magnetic_order": "none"}, "notes_on_the_results": {"notes": ["By Löwdin's projections, S's p orbital along the axis of Vzz holds 1.67 electrons, and the two across it 1.66 each on average. These counts move charge from anions to cations, so they compare only between sites with like neighbours, and to about 0.03 electron. In our tests an imbalance of under 0.2 electron followed the gradient poorly."]}, "run_times": {"this_property": ["r²SCAN single point with electric field gradients (6 atoms, 243 k-points): 7 s on 4 vCPUs (AMD EPYC).", "r²SCAN single point (6 atoms, 243 k-points): 8 s on 4 vCPUs (AMD EPYC).", "Together these used 60 vCPU-seconds."]}}